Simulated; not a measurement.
{"subject": "A step of wet etching: the Si–C bond of Si(OH)₃–CH₃, attacked in water by HF, with 4 further water molecules", "context": "The cluster is a free molecule that stands for one site of a low-k organosilicate, with no lattice to hold it. The etchant is met in dilute HF. Clusters and etchants are crossed systematically, so this needn't be a workable etch, and one step's rate isn't a film's etch rate.", "cluster_smiles": "O[Si:1](O)(O)[CH3:2]", "etchant_smiles": "[FH:3]", "numbered_atoms": "1 is the centre, 2 leaves it, and 3 or an atom like it attacks. Protons on N, O, S and halogens are free to move, so the names are of the starting forms.", "total_charge": 0, "method": {"search": "A learned potential (OrbMol-v2), with a correction for the solvent that we fitted to DFT, searched at random for the complexes, intermediates and saddles, with protons passing directly or by way of the other molecules. It kept only paths on which the named etchant breaks the named bond, though a water may bind the centre too, and which leave the cluster's other bonds whole. So an attack by another of the molecules, on another bond or on a capping group may be faster. Most of that search ran on a quicker network that we taught to copy the potential, which then refined the lowest. All structures are closed shells, so no path by way of radicals, or of the solid's own electrons and holes, was searched.", "structures_and_vibrations": "B3LYP-D4 in PySCF, in a C-PCM continuum of water with SMD's radii (but at least 2 Å for metals), then converged the lowest candidates, followed each saddle downhill to both its ends by relaxations in short steps, and gave the vibrations, by differences of its forces. Its basis is def2-SVP on H to F, and def2-TZVP on heavier atoms without the main groups' f functions, with diffuse functions on N, chalcogens and halogens. Every structure, vibration and energy here is from DFT or beyond. ", "energies": "Final energies are single points by PySCF, in the def2-TZVPD basis with density fitting, in SMD's continuum of water at 25 °C, with SMD18's radii for Br and I and at least 2 Å for each metal. Elements past Kr have def2's scalar-relativistic core potentials, and there is no other relativity, no spin–orbit coupling and no counterpoise correction. The second continuum is C-PCM, with 1.2 times the van der Waals radii (1.32 Å for H, and at least 2.4 Å for metals) and no surface tensions. The values in a vacuum are on the same structures. There most ions with two or more negative charges don't bind their last electrons, which only the basis holds in. CCSD(T) is a composite estimate of its basis limit in a vacuum, with ωB97M-V's solvation energy added: Hartree–Fock in quadruple zeta, MP2's correlation extrapolated from triple and quadruple zeta (both by PySCF), and Psi4's DLPNO-CCSD(T) less its local MP2 in triple zeta, with its normal cut-offs, but for a tight one on pairs and looser ones on triples. The bases are jun-cc-pV(n+d)Z for H, B to F and Al to Cl, cc-pwCVnZ for the d block, and aug-cc-pwCVnZ less its highest diffuse shell for the heavier p block, with core potentials from Cu on. The d block's outer cores and the heavier p block's d shells are correlated, and other cores are frozen. On 14 small reactions of ours, the local approximation was 0.014 eV (0.6% of their mean size) from canonical CCSD(T) on average, and at most 0.04 eV (3%), and bound every complex a little too weakly.", "charges_and_bond_orders": "Charges, Wiberg's bond orders (both in intrinsic atomic orbitals) and frontier levels are ωB97M-V's in SMD. Atoms are numbered by their lines in that point's own structure, and angles are in degrees.", "free_energies": "A free energy adds to each method's energy the zero-point and thermal terms of a rigid rotor and harmonic oscillator, with Grimme's free-rotor entropy for soft modes, at 1 mol/L. Each state is the lowest arrangement that was found for it, with no symmetry number or entropy of conformers, so values are for one bond. Changes of conformer and of hydrogen bonds, the moves of protons away from an intermediate's centre or within the reactants' and products' complexes, and a metal's uptake of water are all taken to be fast.", "barriers_and_rates": "The barrier is the largest rise in free energy along the path, from the separate reactants, their complex, or any intermediate that is reached before that rise's top. B3LYP-D4, with estimated thermal terms, judges which minima off the path are so reached. But where such a minimum seemed deep enough to raise the barrier, and its way in lay within about 30 kJ/mol of that top, ωB97M-V at 25 °C settles it for all methods. Every method's barrier is along the path that is lowest by ωB97M-V, which needn't be its own lowest. Rates are Eyring's, with no tunnelling or recrossing. The continuum is that of pure water at 25 °C at every temperature, which is a rough stand-in for a hot or concentrated bath, and its own entropy is counted in the energy. Bringing molecules together costs a gas's entropy here, so a barrier from the separate reactants probably grows too fast with temperature, by roughly 15 kJ/mol in 100 K, and these rates give no reliable activation energy."}, "known_errors": "These calculations missed their check against measurements, in every method. On 31 measured rates of molecules in water, ωB97M-V's barriers are 13 kJ/mol (17%) off on average, which is over a hundredfold in rate. It orders 49 of 53 clearly different pairs of molecules' rates rightly, but its differences are about as far off as the measured ones are large. Against 19 etch rates of Si, Ge and their compounds, each taken as one site's barrier, it's 27 kJ/mol (30%) off, and orders only 16 of 21 clear pairs rightly, so it doesn't predict selectivities. Its 22 activation energies are 30 kJ/mol (51%) too low on average. No molecule tested an oxidation, fluoride's attack on Si, or any bond of Si or Ge but Si–O, and nothing tested HfO₂, ZrO₂, a low-k film or any III–V compound but AlN. In our own tests, three new searches in place of the one, with an earlier and less thorough way of following them up, moved 102 barriers by 4 kJ/mol (6%) on average, 13 of them by over 10, and by at most 26. Converging and vibrating the structures again in a triple-zeta basis on every atom moved 21 smaller cases' barriers by 1.2 kJ/mol (1.4%) on average, and by at most 4. The forces leave out the grid's response. Adding it, on a finer grid, moved 34 structures' free energies by 0.3 kJ/mol on average (0.4% of a typical barrier), and by at most 3.", "separate_reactants": {"about": "The zero of every level is the cluster alone at 1 mol/L, and the etchant together with its waters at 1 mol/L, each in the continuum.", "cluster": {"centre": "Si2", "centre's_charge": 1.86, "centre's_neighbours": [{"atoms": "Si2–C1", "group": "CH₃, which leaves", "length_ang": 1.842, "bond_order": 0.79, "charge": -0.95}, {"atoms": "Si2–O3", "group": "OH", "length_ang": 1.65, "bond_order": 0.74, "charge": -0.92, "hydrogen_bonds_accepted": 0, "angle_from_the_leaving_atom": 114}, {"atoms": "Si2–O4", "group": "OH", "length_ang": 1.65, "bond_order": 0.74, "charge": -0.92, "hydrogen_bonds_accepted": 0, "angle_from_the_leaving_atom": 114}, {"atoms": "Si2–O5", "group": "OH", "length_ang": 1.651, "bond_order": 0.75, "charge": -0.92, "hydrogen_bonds_accepted": 0, "angle_from_the_leaving_atom": 106}], "highest_filled_eV": -11.13, "lowest_empty_eV": 0.699}, "etchant_with_its_waters": {"molecules": "HF + 4 H₂O", "highest_filled_eV": -11.544, "imaginary_modes_counted_as_real_per_cm": ["13i"]}}, "mechanism": "associative: the centre takes a new group, and the bond breaks afterwards", "lowest_path_found": [{"point": "the reactants' complex", "molecules": "SiCH₆O₃ + HF + 4 H₂O", "free_energy_at_25_C_kJ_per_mol": {"ωB97M-V": 21.2, "PBE0-D3(BJ)": 17.4, "r²SCAN-D4": 11.0, "LC-ωPBE-D3(BJ)": 25.1, "CCSD(T)": 26.0, "ωB97M-V in C-PCM": 24.3}, "energy_without_thermal_terms_by_ωB97M-V_kJ_per_mol": -43.7, "centre": "Si2", "centre's_charge": 1.84, "centre's_neighbours": [{"atoms": "Si2–C5", "group": "CH₃, which leaves", "length_ang": 1.842, "bond_order": 0.81, "charge": -0.94}, {"atoms": "Si2–O1", "group": "OH", "length_ang": 1.633, "bond_order": 0.8, "charge": -0.94, "hydrogen_bonds_accepted": 0, "angle_from_the_leaving_atom": 110}, {"atoms": "Si2–O3", "group": "OH", "length_ang": 1.666, "bond_order": 0.7, "charge": -0.89, "hydrogen_bonds_accepted": 1, "angle_from_the_leaving_atom": 112}, {"atoms": "Si2–O4", "group": "OH", "length_ang": 1.656, "bond_order": 0.72, "charge": -0.91, "hydrogen_bonds_accepted": 1, "angle_from_the_leaving_atom": 112}]}, {"point": "saddle 1", "what": "Between the two ends of its descents, Si2–F6 forms, H13 moves from O7 to O4 and H19 moves from O9 to O7.", "unstable_mode_per_cm": "504i", "that_mode_mostly_changes": ["O7–H13", "O4–H13"], "free_energy_at_25_C_kJ_per_mol": {"ωB97M-V": 66.9, "PBE0-D3(BJ)": 70.2, "r²SCAN-D4": 59.3, "LC-ωPBE-D3(BJ)": 71.8, "CCSD(T)": 73.1, "ωB97M-V in C-PCM": 77.4}, "energy_without_thermal_terms_by_ωB97M-V_kJ_per_mol": 6.6, "centre": "Si2", "centre's_charge": 1.82, "centre's_neighbours": [{"atoms": "Si2–C5", "group": "CH₃, which leaves", "length_ang": 1.868, "bond_order": 0.78, "charge": -0.93}, {"atoms": "Si2–O1", "group": "OH", "length_ang": 1.68, "bond_order": 0.73, "charge": -0.92, "hydrogen_bonds_accepted": 0, "angle_from_the_leaving_atom": 124}, {"atoms": "Si2–O3", "group": "OH", "length_ang": 1.729, "bond_order": 0.62, "charge": -0.96, "hydrogen_bonds_accepted": 0, "angle_from_the_leaving_atom": 96}, {"atoms": "Si2–O4", "group": "OH₂", "length_ang": 1.757, "bond_order": 0.55, "charge": -0.76, "hydrogen_bonds_accepted": 0, "angle_from_the_leaving_atom": 117}, {"atoms": "Si2–F6", "group": "F", "length_ang": 1.827, "bond_order": 0.39, "charge": -0.62, "hydrogen_bonds_accepted": 2, "angle_from_the_leaving_atom": 89}], "other_changing_bonds": [{"atoms": "O4–H13", "length_ang": 1.196, "bond_order": 0.42}, {"atoms": "O7–H13", "length_ang": 1.219, "bond_order": 0.41}, {"atoms": "O9–H19", "length_ang": 1.582, "bond_order": 0.17}]}, {"point": "intermediate 1", "what": "an adduct", "molecules": "SiCH₇O₃F + 4 H₂O", "free_energy_at_25_C_kJ_per_mol": {"ωB97M-V": 28.6, "PBE0-D3(BJ)": 34.1, "r²SCAN-D4": 28.3, "LC-ωPBE-D3(BJ)": 35.2, "CCSD(T)": 30.1, "ωB97M-V in C-PCM": 27.9}, "energy_without_thermal_terms_by_ωB97M-V_kJ_per_mol": -43.2, "centre": "Si2", "centre's_charge": 1.84, "centre's_neighbours": [{"atoms": "Si2–C5", "group": "CH₃, which leaves", "length_ang": 1.865, "bond_order": 0.78, "charge": -0.93}, {"atoms": "Si2–O1", "group": "OH", "length_ang": 1.689, "bond_order": 0.68, "charge": -0.88, "hydrogen_bonds_accepted": 1, "angle_from_the_leaving_atom": 119}, {"atoms": "Si2–O3", "group": "OH", "length_ang": 1.676, "bond_order": 0.72, "charge": -0.92, "hydrogen_bonds_accepted": 0, "angle_from_the_leaving_atom": 122}, {"atoms": "Si2–O4", "group": "OH₂", "length_ang": 1.929, "bond_order": 0.37, "charge": -0.73, "hydrogen_bonds_accepted": 0, "angle_from_the_leaving_atom": 89}, {"atoms": "Si2–F6", "group": "F", "length_ang": 1.724, "bond_order": 0.5, "charge": -0.66, "hydrogen_bonds_accepted": 0, "angle_from_the_leaving_atom": 96}]}, {"point": "saddle 2", "what": "Between the two ends of its descents, Si2–C5 breaks, H17 moves from O9 to O7, H18 moves from O7 to C5, H23 moves from O10 to O9 and H25 moves from O4 to O10.", "unstable_mode_per_cm": "1287i", "that_mode_mostly_changes": ["O7–H18", "C5–H18"], "free_energy_at_25_C_kJ_per_mol": {"ωB97M-V": 167.6, "PBE0-D3(BJ)": 167.0, "r²SCAN-D4": 150.8, "LC-ωPBE-D3(BJ)": 171.8, "CCSD(T)": 176.9, "ωB97M-V in C-PCM": 172.3}, "energy_without_thermal_terms_by_ωB97M-V_kJ_per_mol": 105.6, "centre": "Si2", "centre's_charge": 1.88, "centre's_neighbours": [{"atoms": "Si2–C5", "group": "CH₄, which leaves", "length_ang": 2.073, "bond_order": 0.42, "charge": -0.89}, {"atoms": "Si2–O1", "group": "OH", "length_ang": 1.677, "bond_order": 0.72, "charge": -0.92, "hydrogen_bonds_accepted": 0, "angle_from_the_leaving_atom": 114}, {"atoms": "Si2–O3", "group": "OH", "length_ang": 1.662, "bond_order": 0.74, "charge": -0.92, "hydrogen_bonds_accepted": 0, "angle_from_the_leaving_atom": 125}, {"atoms": "Si2–O4", "group": "OH", "length_ang": 1.726, "bond_order": 0.58, "charge": -0.89, "hydrogen_bonds_accepted": 1, "angle_from_the_leaving_atom": 88}, {"atoms": "Si2–F6", "group": "F", "length_ang": 1.723, "bond_order": 0.49, "charge": -0.65, "hydrogen_bonds_accepted": 0, "angle_from_the_leaving_atom": 84}], "other_changing_bonds": [{"atoms": "C5–H18", "length_ang": 1.34, "bond_order": 0.45}, {"atoms": "O7–H18", "length_ang": 1.312, "bond_order": 0.34}]}, {"point": "the products' complex", "molecules": "SiH₃O₃F + CH₄ + 4 H₂O", "free_energy_at_25_C_kJ_per_mol": {"ωB97M-V": -91.1, "PBE0-D3(BJ)": -82.8, "r²SCAN-D4": -95.3, "LC-ωPBE-D3(BJ)": -81.4, "CCSD(T)": -96.8, "ωB97M-V in C-PCM": -91.2}, "energy_without_thermal_terms_by_ωB97M-V_kJ_per_mol": -144.8, "centre": "Si2", "centre's_charge": 1.99, "centre's_neighbours": [{"atoms": "Si2–C5", "group": "CH₄, which leaves", "length_ang": 4.025, "bond_order": 0, "charge": -0.67}, {"atoms": "Si2–O1", "group": "OH", "length_ang": 1.63, "bond_order": 0.74, "charge": -0.91, "hydrogen_bonds_accepted": 1}, {"atoms": "Si2–O3", "group": "OH", "length_ang": 1.613, "bond_order": 0.8, "charge": -0.94, "hydrogen_bonds_accepted": 0}, {"atoms": "Si2–O4", "group": "OH", "length_ang": 1.617, "bond_order": 0.79, "charge": -0.94, "hydrogen_bonds_accepted": 0}, {"atoms": "Si2–F6", "group": "F", "length_ang": 1.618, "bond_order": 0.61, "charge": -0.6, "hydrogen_bonds_accepted": 0}]}], "barrier": {"at_25_C_kJ_per_mol": {"ωB97M-V": 167.6, "PBE0-D3(BJ)": 167.0, "r²SCAN-D4": 150.8, "LC-ωPBE-D3(BJ)": 171.8, "CCSD(T)": 176.9, "ωB97M-V in C-PCM": 172.3}, "range_over_the_methods_kJ_per_mol": 26.1, "that_range_as_percent_of_ωB97M-V's_barrier": 16, "by_ωB97M-V_it_runs": "from the separate reactants to saddle 2", "its_parts_by_ωB97M-V_kJ_per_mol": {"energy_in_a_vacuum": 98.1, "the_continuum": 7.5, "zero_point_energy": 6.7, "thermal_enthalpy": -2.5, "minus_T_times_entropy": 57.8}, "the_same_rise_by_the_structures'_B3LYP-D4_kJ_per_mol": 185.3}, "rates": [{"celsius": 25, "barrier_by_ωB97M-V_kJ_per_mol": 167.6, "log10_of_the_rate_per_second_with_1_mol_per_L_of_etchant": {"ωB97M-V": -16.6, "PBE0-D3(BJ)": -16.5, "r²SCAN-D4": -13.6, "LC-ωPBE-D3(BJ)": -17.3, "CCSD(T)": -18.2, "ωB97M-V in C-PCM": -17.4}, "log10_of_the_dilute_rate_constant_from_the_separate_reactants_by_ωB97M-V_L_per_mol_s": -16.6}, {"celsius": 80, "barrier_by_ωB97M-V_kJ_per_mol": 178.5, "log10_of_the_rate_per_second_with_1_mol_per_L_of_etchant": {"ωB97M-V": -13.5, "PBE0-D3(BJ)": -13.4, "r²SCAN-D4": -11.1, "LC-ωPBE-D3(BJ)": -14.2, "CCSD(T)": -14.9, "ωB97M-V in C-PCM": -14.2}}], "another_path": {"mechanism": "associative: the centre takes a new group, and the bond breaks afterwards", "points": ["the reactants' complex", {"point": "saddle 3", "what": "Between the two ends of its descents, Si2–F6 forms.", "unstable_mode_per_cm": "164i", "that_mode_mostly_changes": ["Si2–F6"], "free_energy_at_25_C_kJ_per_mol": {"ωB97M-V": 76.3, "PBE0-D3(BJ)": 76.4, "r²SCAN-D4": 67.9, "LC-ωPBE-D3(BJ)": 79.1, "CCSD(T)": 88.4, "ωB97M-V in C-PCM": 84.0}, "energy_without_thermal_terms_by_ωB97M-V_kJ_per_mol": 3.6, "centre": "Si2", "centre's_charge": 1.82, "centre's_neighbours": [{"atoms": "Si2–C5", "group": "CH₃, which leaves", "length_ang": 1.853, "bond_order": 0.79, "charge": -0.93}, {"atoms": "Si2–O1", "group": "OH", "length_ang": 1.655, "bond_order": 0.75, "charge": -0.91, "hydrogen_bonds_accepted": 0, "angle_from_the_leaving_atom": 119}, {"atoms": "Si2–O3", "group": "OH", "length_ang": 1.693, "bond_order": 0.66, "charge": -0.9, "hydrogen_bonds_accepted": 1, "angle_from_the_leaving_atom": 100}, {"atoms": "Si2–O4", "group": "OH", "length_ang": 1.688, "bond_order": 0.66, "charge": -0.87, "hydrogen_bonds_accepted": 1, "angle_from_the_leaving_atom": 118}, {"atoms": "Si2–F6", "group": "F", "length_ang": 2.31, "bond_order": 0.17, "charge": -0.73, "hydrogen_bonds_accepted": 1, "angle_from_the_leaving_atom": 84}]}, {"point": "intermediate 2", "what": "an adduct", "molecules": "SiCH₆O₃F⁻ + H₃O⁺ + 3 H₂O", "free_energy_at_25_C_kJ_per_mol": {"ωB97M-V": 61.4, "PBE0-D3(BJ)": 60.4, "r²SCAN-D4": 51.1, "LC-ωPBE-D3(BJ)": 64.1, "CCSD(T)": 67.6, "ωB97M-V in C-PCM": 65.7}, "energy_without_thermal_terms_by_ωB97M-V_kJ_per_mol": -14.4, "centre": "Si2", "centre's_charge": 1.83, "centre's_neighbours": [{"atoms": "Si2–C5", "group": "CH₃, which leaves", "length_ang": 1.875, "bond_order": 0.76, "charge": -0.94}, {"atoms": "Si2–O1", "group": "OH", "length_ang": 1.8, "bond_order": 0.5, "charge": -0.86, "hydrogen_bonds_accepted": 2, "angle_from_the_leaving_atom": 95}, {"atoms": "Si2–O3", "group": "OH", "length_ang": 1.716, "bond_order": 0.63, "charge": -0.84, "hydrogen_bonds_accepted": 1, "angle_from_the_leaving_atom": 119}, {"atoms": "Si2–O4", "group": "OH", "length_ang": 1.688, "bond_order": 0.71, "charge": -0.92, "hydrogen_bonds_accepted": 0, "angle_from_the_leaving_atom": 120}, {"atoms": "Si2–F6", "group": "F", "length_ang": 1.769, "bond_order": 0.46, "charge": -0.67, "hydrogen_bonds_accepted": 0, "angle_from_the_leaving_atom": 93}]}, {"point": "saddle 4", "what": "Between the two ends of its descents, Si2–C5 breaks and H18 moves from O7 to C5.", "unstable_mode_per_cm": "1266i", "that_mode_mostly_changes": ["O7–H18", "C5–H18"], "free_energy_at_25_C_kJ_per_mol": {"ωB97M-V": 168.8, "PBE0-D3(BJ)": 165.5, "r²SCAN-D4": 149.8, "LC-ωPBE-D3(BJ)": 171.8, "CCSD(T)": 177.2, "ωB97M-V in C-PCM": 171.9}, "energy_without_thermal_terms_by_ωB97M-V_kJ_per_mol": 103.0, "centre": "Si2", "centre's_charge": 1.89, "centre's_neighbours": [{"atoms": "Si2–C5", "group": "CH₄, which leaves", "length_ang": 2.073, "bond_order": 0.42, "charge": -0.89}, {"atoms": "Si2–O1", "group": "OH", "length_ang": 1.679, "bond_order": 0.69, "charge": -0.87, "hydrogen_bonds_accepted": 1, "angle_from_the_leaving_atom": 127}, {"atoms": "Si2–O3", "group": "OH", "length_ang": 1.672, "bond_order": 0.72, "charge": -0.92, "hydrogen_bonds_accepted": 0, "angle_from_the_leaving_atom": 114}, {"atoms": "Si2–O4", "group": "OH", "length_ang": 1.724, "bond_order": 0.59, "charge": -0.9, "hydrogen_bonds_accepted": 1, "angle_from_the_leaving_atom": 88}, {"atoms": "Si2–F6", "group": "F", "length_ang": 1.701, "bond_order": 0.51, "charge": -0.64, "hydrogen_bonds_accepted": 0, "angle_from_the_leaving_atom": 85}], "other_changing_bonds": [{"atoms": "C5–H18", "length_ang": 1.33, "bond_order": 0.46}, {"atoms": "O7–H18", "length_ang": 1.323, "bond_order": 0.33}]}, "the products' complex"], "barrier_at_25_C_kJ_per_mol": {"ωB97M-V": 168.8, "PBE0-D3(BJ)": 165.5, "r²SCAN-D4": 149.8, "LC-ωPBE-D3(BJ)": 171.8, "CCSD(T)": 177.2, "ωB97M-V in C-PCM": 171.9}}, "a_third_path": {"mechanism": "dissociative: the bond breaks before the new group binds", "points": ["the reactants' complex", {"point": "saddle 5", "what": "Between the two ends of its descents, Si2–C5 breaks, H11 moves from O1 to F6 and H24 moves from O10 to C5.", "unstable_mode_per_cm": "493i", "that_mode_mostly_changes": ["O10–H24", "C5–H24"], "free_energy_at_25_C_kJ_per_mol": {"ωB97M-V": 184.3, "PBE0-D3(BJ)": 173.7, "r²SCAN-D4": 159.8, "LC-ωPBE-D3(BJ)": 183.9, "CCSD(T)": 198.2, "ωB97M-V in C-PCM": 187.9}, "energy_without_thermal_terms_by_ωB97M-V_kJ_per_mol": 127.4, "centre": "Si2", "centre's_charge": 1.93, "centre's_neighbours": [{"atoms": "Si2–C5", "group": "CH₄, which leaves", "length_ang": 2.022, "bond_order": 0.41, "charge": -0.9}, {"atoms": "Si2–O1", "group": "OH", "length_ang": 1.598, "bond_order": 0.87, "charge": -0.94, "hydrogen_bonds_accepted": 0, "angle_from_the_leaving_atom": 110}, {"atoms": "Si2–O3", "group": "OH", "length_ang": 1.602, "bond_order": 0.83, "charge": -0.93, "hydrogen_bonds_accepted": 0, "angle_from_the_leaving_atom": 107}, {"atoms": "Si2–O4", "group": "OH", "length_ang": 1.626, "bond_order": 0.78, "charge": -0.9, "hydrogen_bonds_accepted": 0, "angle_from_the_leaving_atom": 100}], "other_changing_bonds": [{"atoms": "O1–H11", "length_ang": 1.029, "bond_order": 0.64}, {"atoms": "C5–H24", "length_ang": 1.235, "bond_order": 0.58}, {"atoms": "F6–H11", "length_ang": 1.439, "bond_order": 0.19}, {"atoms": "O10–H24", "length_ang": 1.517, "bond_order": 0.19}]}, {"point": "intermediate 3", "what": "an intermediate with the bond broken and nothing in its place", "molecules": "SiH₂O₃ + CH₄ + HF + 4 H₂O", "free_energy_at_25_C_kJ_per_mol": {"ωB97M-V": 130.1, "PBE0-D3(BJ)": 126.7, "r²SCAN-D4": 115.8, "LC-ωPBE-D3(BJ)": 138.1, "CCSD(T)": 135.1, "ωB97M-V in C-PCM": 124.8}, "energy_without_thermal_terms_by_ωB97M-V_kJ_per_mol": 86.6, "centre": "Si2", "centre's_charge": 1.94, "centre's_neighbours": [{"atoms": "Si2–C5", "group": "CH₄, which leaves", "length_ang": 3.145, "bond_order": 0, "charge": -0.68}, {"atoms": "Si2–O1", "group": "OH", "length_ang": 1.584, "bond_order": 0.93, "charge": -0.9, "hydrogen_bonds_accepted": 0, "angle_from_the_leaving_atom": 96}, {"atoms": "Si2–O3", "group": "OH", "length_ang": 1.577, "bond_order": 0.94, "charge": -0.91, "hydrogen_bonds_accepted": 0, "angle_from_the_leaving_atom": 93}, {"atoms": "Si2–O4", "group": "O", "length_ang": 1.547, "bond_order": 1.1, "charge": -0.98, "hydrogen_bonds_accepted": 2, "angle_from_the_leaving_atom": 85}], "imaginary_modes_counted_as_real_per_cm": ["14i"]}, {"point": "held point 1", "what": "No lower saddle was found for this part, in which Si2–F6 forms, H11 moves from O8 to O1, H17 moves from O9 to O8 and H22 moves from F6 to O9. In its place this is the structure relaxed with Si2–F6 held apart, from which DFT falls to the bonded side when it's let go.", "force_left_on_that_bond_eV_per_ang": 0.13, "free_energy_at_25_C_kJ_per_mol": {"ωB97M-V": 141.0, "PBE0-D3(BJ)": 142.9, "r²SCAN-D4": 131.7, "LC-ωPBE-D3(BJ)": 149.9, "CCSD(T)": 143.9, "ωB97M-V in C-PCM": 142.2}, "energy_without_thermal_terms_by_ωB97M-V_kJ_per_mol": 99.9, "centre": "Si2", "centre's_charge": 1.9, "centre's_neighbours": [{"atoms": "Si2–C5", "group": "CH₄, which leaves", "length_ang": 3.246, "bond_order": 0, "charge": -0.69}, {"atoms": "Si2–O1", "group": "O", "length_ang": 1.534, "bond_order": 1.25, "charge": -1.05, "hydrogen_bonds_accepted": 1, "angle_from_the_leaving_atom": 96}, {"atoms": "Si2–O3", "group": "OH", "length_ang": 1.591, "bond_order": 0.88, "charge": -0.91, "hydrogen_bonds_accepted": 0, "angle_from_the_leaving_atom": 87}, {"atoms": "Si2–O4", "group": "OH", "length_ang": 1.595, "bond_order": 0.87, "charge": -0.9, "hydrogen_bonds_accepted": 0, "angle_from_the_leaving_atom": 86}, {"atoms": "Si2–F6", "group": "FH", "length_ang": 3.276, "bond_order": 0, "charge": -0.59, "hydrogen_bonds_accepted": 0, "angle_from_the_leaving_atom": 166}], "other_imaginary_modes_counted_as_real_per_cm": ["64i"]}, "the products' complex"], "barrier_at_25_C_kJ_per_mol": {"ωB97M-V": 184.3, "PBE0-D3(BJ)": 173.7, "r²SCAN-D4": 159.8, "LC-ωPBE-D3(BJ)": 183.9, "CCSD(T)": 198.2, "ωB97M-V in C-PCM": 187.9}}, "net_reaction": {"about": "That bond's reaction with the neutral reagent, between separate molecules in the continuum with no explicit water, each at 1 mol/L but for water, which is pure. Against eight measured equilibria, ωB97M-V's net reactions are 28 kJ/mol (109%) too favourable for the four in which HF replaces a borate's OH, and 6 (47%) off on average for the rest. Against the NBS tables (Wagman et al., J. Phys. Chem. Ref. Data 11, Suppl. 2, 1982), ωB97M-V in SMD hydrates a lone HF 14 kJ/mol (43%) too weakly, and a water 4 kJ/mol (16%) too strongly, which by itself makes the side with HF too high.", "smiles": "C[Si](O)(O)O + F >> C + O[Si](O)(O)F", "free_energy_at_25_C_kJ_per_mol": {"ωB97M-V": -133.4, "PBE0-D3(BJ)": -126.5, "r²SCAN-D4": -139.9, "LC-ωPBE-D3(BJ)": -127.5, "CCSD(T)": -135.2, "ωB97M-V in C-PCM": -139.3}, "energy_without_thermal_terms_by_ωB97M-V_kJ_per_mol": -130.0}, "other_saddles_or_held_points": {"about": "These are the structures' own B3LYP-D4 energies, with no thermal terms, above the reactants' complex. None is on the paths above.", "list": [{"between": ["the products' complex", "a side reaction's product"], "is_a_saddle": true, "energy_kJ_per_mol": 171.6, "changing_bonds_ang": ["Si–C 2.08", "C–H 1.33", "O–H 1.32"]}]}, "starts_in_the_search": 7767, "series": ["Si–CH₃, with OH or F on the centre, in which what changes is the number of F groups on the centre", "Si–CH₃, with OH or OSiH₃ on the centre, in which what changes is the number of OSiH₃ groups on the centre", "Si–CH₃, with OH or CH₃ on the centre, in which what changes is the number of CH₃ groups on the centre", "Si(OH)₃ bound to an organic group, in which what changes is the group that leaves", "Si(OH)₃ bound to a bridging C, in which what changes is the group that leaves", "Si(OH)₃–CH₃ with each etchant"], "structures_ang": {"the separate cluster": ["C -1.303 -0.130 0.599", "Si 0.368 -0.042 -0.171", "O 1.531 -0.867 0.659", "O 0.465 -0.794 -1.636", "O 0.737 1.563 -0.290", "H -1.301 0.343 1.595", "H -1.620 -1.178 0.714", "H -2.048 0.391 -0.025", "H 1.711 -0.606 1.575", "H -0.128 -0.497 -2.342", "H 1.587 1.818 -0.679"], "the reactants' complex": ["O 1.294 -1.198 0.751", "Si 1.432 0.414 0.532", "O 1.806 0.648 -1.074", "O -0.027 1.166 0.755", "C 2.735 1.089 1.646", "F -2.920 -0.963 0.044", "O -0.091 -0.535 -2.729", "O -0.626 -2.422 -0.704", "O -1.883 0.763 -1.184", "O -1.783 -0.044 2.379", "H 0.584 -1.687 0.252", "H 2.017 1.545 -1.376", "H -0.630 0.799 1.459", "H 2.879 2.166 1.462", "H 2.447 0.958 2.701", "H 3.697 0.578 1.482", "H -2.469 -0.150 -0.562", "H 0.697 -0.112 -2.315", "H 0.050 -0.509 -3.687", "H -0.478 -1.927 -1.538", "H -1.478 -2.072 -0.375", "H -1.199 1.071 -0.531", "H -1.344 0.325 -1.896", "H -2.400 0.526 2.863", "H -2.310 -0.428 1.645"], "saddle 1": ["O -2.425 -1.497 0.221", "Si -1.606 -0.292 1.056", "O -2.369 -0.681 2.558", "O -0.029 -0.706 1.711", "C -2.092 1.512 1.052", "F -0.644 -0.001 -0.471", "O 2.034 -1.374 0.649", "O 1.000 2.097 -0.964", "O 1.271 -1.422 -1.823", "O 2.482 0.812 -2.882", "H -2.158 -1.586 -0.705", "H -2.443 -1.628 2.748", "H 0.988 -1.035 1.176", "H -1.195 2.141 1.174", "H -2.543 1.786 0.085", "H -2.799 1.761 1.855", "H 2.006 1.375 -2.222", "H 2.279 -2.257 0.973", "H 1.841 -1.464 -0.348", "H 0.466 2.846 -1.268", "H 0.352 1.390 -0.751", "H 1.765 -0.696 -2.279", "H 0.435 -0.996 -1.540", "H -0.037 -0.974 2.644", "H 3.421 0.890 -2.651"], "intermediate 1": ["O -0.890 -0.556 -1.062", "Si -0.181 -1.844 -0.231", "O 1.316 -2.385 -0.755", "O 0.864 -0.531 0.721", "C -0.913 -2.387 1.396", "F -1.016 -3.001 -1.199", "O -1.301 2.004 -0.324", "O 2.540 0.946 -0.684", "O -0.423 1.307 2.156", "O 1.042 3.183 -1.104", "H -1.521 -0.844 -1.739", "H 1.252 -3.115 -1.388", "H 1.512 0.010 0.171", "H -0.150 -2.923 1.984", "H -1.235 -1.522 1.998", "H -1.773 -3.057 1.260", "H 0.988 3.468 -2.029", "H -2.181 2.301 -0.600", "H -1.209 1.066 -0.640", "H 2.036 1.773 -0.906", "H 2.738 0.531 -1.538", "H -0.892 1.684 1.374", "H -1.119 0.939 2.722", "H 0.372 0.117 1.305", "H 0.142 2.836 -0.888"], "saddle 2": ["O -2.144 -1.007 -2.204", "Si -0.981 -0.592 -1.069", "O 0.439 0.141 -1.526", "O -1.703 0.948 -0.781", "C -1.460 -1.114 0.879", "F -0.289 -2.168 -1.144", "O 1.061 -0.639 1.343", "O 2.726 -1.335 -0.729", "O 1.467 1.941 1.719", "O -0.503 3.086 0.276", "H -2.059 -1.910 -2.542", "H 1.227 -0.433 -1.509", "H -2.661 0.947 -0.647", "H -2.367 -1.384 0.302", "H -1.212 -2.061 1.381", "H -1.789 -0.345 1.590", "H 1.218 0.343 1.500", "H -0.156 -0.805 0.882", "H 1.724 -0.921 0.665", "H 3.614 -0.945 -0.746", "H 2.860 -2.283 -0.887", "H 1.348 2.211 2.643", "H 0.753 2.413 1.210", "H -0.162 3.611 -0.463", "H -0.951 2.301 -0.144"], "the products' complex": ["O -0.940 -0.425 -0.925", "Si -1.568 1.011 -0.476", "O -2.569 0.832 0.776", "O -0.455 2.152 -0.202", "C 1.847 -0.008 1.395", "F -2.521 1.525 -1.678", "O 1.757 2.144 -1.682", "O -1.789 -0.726 2.789", "O -0.788 -2.483 0.942", "O 1.318 -0.506 -2.389", "H -0.118 -0.466 -1.483", "H -2.293 0.285 1.567", "H 0.371 2.194 -0.765", "H 2.472 -0.690 1.990", "H 0.823 -0.005 1.792", "H 1.828 -0.343 0.349", "H 2.261 1.009 1.443", "H 1.704 2.723 -2.458", "H 1.713 1.228 -2.040", "H -1.450 -1.474 2.234", "H -2.539 -1.089 3.283", "H -0.849 -1.818 0.219", "H -1.397 -3.192 0.683", "H 1.207 -0.744 -3.324", "H 1.975 -1.132 -2.041"], "saddle 3": ["O -2.959 1.170 0.641", "Si -1.527 0.353 0.498", "O -1.775 -0.930 1.574", "O -0.235 1.083 1.301", "C -1.171 -0.584 -1.061", "F -1.072 2.216 -0.788", "O 1.875 -0.423 1.374", "O 1.177 1.924 -1.985", "O 0.460 -2.554 1.680", "O 2.691 -0.056 -0.995", "H -2.936 1.984 0.112", "H -1.976 -0.693 2.493", "H -0.020 1.921 0.852", "H -0.084 -0.681 -1.203", "H -1.597 -1.598 -1.000", "H -1.583 -0.078 -1.944", "H 2.235 -0.326 0.398", "H 1.094 0.228 1.424", "H 1.432 -1.343 1.468", "H 0.988 1.794 -2.926", "H 0.278 2.034 -1.546", "H -0.414 -2.090 1.643", "H 0.460 -3.164 0.926", "H 2.106 0.656 -1.386", "H 2.554 -0.840 -1.551"], "intermediate 2": ["O -0.958 0.544 0.122", "Si -0.949 -0.371 -1.428", "O 0.715 -0.657 -1.119", "O -1.460 1.022 -2.233", "C -2.216 -1.633 -0.864", "F -0.697 -1.164 -2.989", "O 1.900 -0.908 1.107", "O -0.311 -0.693 2.386", "O 2.980 1.394 1.358", "O 0.794 2.585 0.360", "H -1.807 0.986 0.264", "H 1.136 -1.166 -1.828", "H -1.547 0.889 -3.188", "H -2.610 -2.252 -1.682", "H -1.752 -2.305 -0.122", "H -3.062 -1.140 -0.358", "H 1.094 -0.910 1.740", "H 1.456 -0.822 0.174", "H 2.388 -0.013 1.263", "H -0.805 -1.522 2.477", "H -0.675 -0.250 1.564", "H 2.210 1.925 1.006", "H 3.098 1.679 2.277", "H 0.929 2.949 -0.528", "H 0.151 1.832 0.238"], "saddle 4": ["O 0.559 0.131 -1.600", "Si -0.917 -0.563 -1.201", "O -2.110 -0.696 -2.364", "O -1.526 0.933 -0.599", "C -1.423 -1.434 0.611", "F -0.268 -2.091 -1.575", "O 1.049 -0.976 1.284", "O 2.770 -1.229 -0.793", "O 1.431 1.489 2.180", "O -0.246 2.950 0.643", "H 0.610 1.087 -1.451", "H -2.077 -1.513 -2.882", "H -2.478 0.972 -0.428", "H -2.327 -1.552 -0.019", "H -1.192 -2.469 0.901", "H -1.760 -0.829 1.464", "H 1.174 -0.043 1.637", "H -0.142 -1.090 0.720", "H 1.768 -1.114 0.611", "H 2.084 -0.694 -1.261", "H 3.550 -0.657 -0.740", "H 0.831 2.078 1.649", "H 1.160 1.608 3.103", "H 0.204 3.470 -0.039", "H -0.726 2.232 0.152"], "saddle 5": ["O -1.451 -1.293 -0.772", "Si 0.069 -1.353 -1.263", "O 1.254 -1.199 -0.197", "O 0.365 -2.717 -2.097", "C 0.381 0.021 -2.713", "F -2.342 0.568 0.579", "O 1.050 -0.287 2.254", "O 1.703 2.108 1.094", "O -1.498 0.049 2.971", "O -0.342 1.670 -0.654", "H -1.852 -0.537 -0.202", "H 1.135 -0.866 0.743", "H -0.251 -3.005 -2.789", "H 1.390 -0.381 -2.897", "H -0.384 -0.379 -3.394", "H 0.492 1.077 -3.032", "H 0.394 1.864 -0.018", "H 0.111 -0.219 2.591", "H 1.552 -0.778 2.921", "H 1.560 1.301 1.643", "H 1.552 2.855 1.694", "H -1.944 -0.756 3.275", "H -1.885 0.241 2.070", "H 0.062 0.645 -1.697", "H -1.121 1.370 -0.110"], "intermediate 3": ["O -1.681 -1.259 -1.575", "Si -0.270 -0.934 -0.933", "O 0.441 -2.231 -0.386", "O 0.328 0.493 -0.949", "C -1.356 -0.161 1.916", "F 2.172 1.582 0.119", "O 2.630 -2.331 0.871", "O 2.749 -0.025 2.254", "O -3.114 0.649 -2.501", "O -1.301 2.552 -1.830", "H -2.269 -0.513 -1.970", "H 1.354 -2.244 0.107", "H 1.394 1.097 -0.340", "H -1.829 -0.192 2.908", "H -1.612 0.783 1.415", "H -1.746 -1.014 1.336", "H -0.266 -0.241 2.034", "H 2.742 -1.494 1.401", "H 3.392 -2.366 0.272", "H 3.617 0.194 2.628", "H 2.599 0.639 1.547", "H -2.541 1.441 -2.319", "H -3.200 0.606 -3.466", "H -1.565 3.083 -1.063", "H -0.665 1.887 -1.475"], "held point 1": ["O 1.326 -0.066 -1.301", "Si 0.921 -0.023 0.178", "O 1.997 -0.133 1.345", "O -0.560 0.133 0.748", "C 1.131 3.201 0.484", "F -0.026 -3.159 0.196", "O -2.691 -0.096 -0.784", "O 0.129 -1.308 -3.342", "O -1.529 -2.513 -1.597", "O 1.349 -0.026 3.863", "H 0.626 -0.830 -2.624", "H 1.719 -0.089 2.317", "H -1.364 0.107 0.149", "H 2.087 2.747 0.184", "H 0.340 2.926 -0.230", "H 0.857 2.867 1.494", "H -0.942 -2.149 -2.316", "H -3.534 -0.045 -0.305", "H -2.768 0.541 -1.513", "H 0.783 -1.883 -3.769", "H 1.245 4.295 0.483", "H -0.667 -2.893 -0.548", "H -2.052 -1.734 -1.302", "H 0.939 0.824 4.095", "H 0.684 -0.693 4.098"]}, "run_times": ["search by a learned potential (OrbMol-v2) plus a model of solvation (25 atoms): 611 s on 32 vCPUs (AMD EPYC).", "convergence of saddles, with the descents to their ends, by B3LYP-D4 in C-PCM water, in PySCF, 8 runs (25 atoms): 231 to 1,179 s each on 8 vCPUs (AMD EPYC, Intel Xeon).", "relaxation of the lowest candidates by B3LYP-D4 in C-PCM water, in PySCF, 6 runs (25 atoms): 184 to 370 s each on 8 vCPUs (AMD EPYC, Intel Xeon).", "vibrations by B3LYP-D4 in C-PCM water, in PySCF, 12 runs (25 atoms): 476 to 814 s each on 16 vCPUs (AMD EPYC, Intel Xeon).", "def2-TZVPD single points in PySCF, in four functionals in SMD water, and in ωB97M-V also in C-PCM and a vacuum, 19 runs (2 to 25 atoms): 11 to 851 s each on 4 vCPUs (AMD EPYC, Intel Xeon).", "search by a learned potential (OrbMol-v2) plus a model of solvation, 2 runs (11 to 14 atoms): 84 to 386 s each on 16 vCPUs (AMD EPYC).", "relaxation of the lowest candidates by B3LYP-D4 in C-PCM water, in PySCF, 5 runs (2 to 14 atoms): 12 to 144 s each on 4 vCPUs (AMD EPYC).", "vibrations by B3LYP-D4 in C-PCM water, in PySCF, 5 runs (2 to 14 atoms): 7 to 233 s each on 4 vCPUs (AMD EPYC).", "search by a learned potential (OrbMol-v2) plus a model of solvation, 3 runs (2 to 8 atoms): 11 to 142 s each on 4 vCPUs (AMD EPYC)."]}